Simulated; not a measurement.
{"material": "amorphous Al₅₀Si₅₀ oxynitride with 35% N", "nominal_atomic_percent": {"Al": 20.09, "N": 20.94, "O": 38.89, "Si": 20.09}, "how_its_cells_were_made": "The learned potential PET-MAD-S 1.6 cooled 6 melts of about 102 atoms (starting temperature 3800 to 4300 K) at 84 to 94 K/ps, with its pressure corrected to DFT's, to 45% of their starting temperature, and then to 300 K in a few ps. VASP, in r²SCAN+rVV10 without spin, then relaxed each glass's atoms and volume at 0 K. Springs kept the hot anions from pairing. So fast a quench leaves more disorder than a real glass has, and the composition may really crystallise or unmix.", "cell": "Number 4 of 6. One cell's values scatter about the glass's.", "atoms_in_the_cell": {"Al": 19, "N": 21, "O": 39, "Si": 21}, "structure": {"method": "A learned potential's quench, last relaxed in r²SCAN+rVV10 by our DFT code.", "cubic_cell_side_angstrom": 10.538, "positions_angstrom": {"Al": [[4.96, 7.07, 2.91], [4.85, 7.38, 5.49], [3.49, 4.31, 1.76], [9.2, 9.06, 7.14], [8.48, 9.24, 0.04], [2.18, 6.76, 3.32], [0.87, 9.32, 2.34], [3.85, 9.86, 4.08], [4.4, 6.31, 0.35], [9.79, 7.34, 1.58], [7.82, 6.8, 4.34], [5.31, 4.46, 9.25], [6.72, 3.48, 1.7], [0.16, 2.18, 9.15], [8.35, 3.72, 9.43], [4.48, 10.0, 7.28], [7.13, 6.27, 0.33], [1.96, 1.36, 6.64], [8.26, 0.46, 8.59]], "N": [[10.24, 3.89, 3.5], [6.02, 6.13, 9.43], [8.62, 1.57, 4.59], [4.17, 0.99, 3.2], [8.04, 10.48, 6.9], [1.09, 6.03, 4.61], [9.15, 6.61, 3.14], [3.67, 7.14, 9.51], [6.02, 6.26, 4.27], [4.86, 3.7, 4.83], [3.39, 2.08, 5.83], [10.16, 9.17, 0.88], [2.71, 3.43, 3.21], [9.45, 9.68, 8.98], [0.28, 9.26, 6.27], [1.37, 8.65, 9.01], [2.15, 7.27, 7.13], [10.21, 10.07, 3.5], [5.36, 8.96, 8.56], [7.4, 3.86, 3.39], [5.15, 0.9, 8.36]], "O": [[8.1, 7.66, 0.6], [1.07, 7.57, 2.26], [8.86, 1.89, 2.21], [4.17, 4.51, 0.08], [10.0, 6.01, 0.5], [5.06, 6.74, 7.04], [7.43, 8.45, 4.74], [8.86, 7.34, 7.28], [6.77, 2.27, 6.56], [2.64, 10.2, 7.19], [8.87, 5.58, 5.4], [1.5, 5.74, 9.49], [6.56, 3.15, 9.1], [0.26, 5.38, 7.06], [3.63, 7.27, 4.19], [7.58, 4.46, 0.45], [6.35, 0.29, 4.82], [4.72, 3.62, 7.69], [5.77, 6.82, 1.38], [8.49, 4.82, 8.09], [2.08, 9.52, 4.11], [5.28, 8.93, 3.22], [4.52, 9.19, 5.68], [2.16, 10.14, 1.49], [7.65, 10.13, 2.67], [5.24, 4.35, 2.37], [10.32, 3.71, 9.98], [5.88, 2.05, 1.24], [8.92, 2.03, 9.02], [1.5, 4.43, 1.31], [0.88, 0.76, 10.13], [3.43, 6.19, 2.0], [0.96, 1.13, 5.26], [3.26, 1.85, 0.74], [0.88, 1.96, 1.87], [4.84, 10.35, 0.53], [7.2, 10.42, 9.99], [1.27, 2.23, 7.91], [2.78, 4.8, 6.43]], "Si": [[10.07, 5.55, 4.09], [0.68, 10.16, 4.85], [1.13, 3.37, 2.65], [9.23, 5.8, 7.07], [5.94, 4.56, 3.9], [0.31, 9.6, 9.92], [2.15, 7.11, 8.9], [5.1, 7.29, 8.57], [6.69, 9.56, 3.86], [3.76, 2.41, 4.15], [5.83, 2.32, 7.86], [1.86, 1.06, 0.96], [5.58, 10.28, 9.6], [7.51, 1.02, 5.76], [3.88, 3.66, 6.22], [8.78, 2.93, 3.54], [1.57, 8.89, 7.28], [8.91, 0.54, 3.2], [1.58, 5.89, 6.24], [0.57, 5.01, 0.03], [4.6, 1.13, 1.51]]}}, "density": {"method": "The volume that VASP's r²SCAN+rVV10 gave after the learned potential's quench.", "known_error": "It was 4% from the measured density (root mean square) in 45 oxide glasses and dense films.", "g_per_cm3": 2.87}, "thermal_conductivity": {"method": "Calculated by the harmonic theory of Allen and Feldman, in r²SCAN+rVV10 without spin, by our plane-wave PAW DFT code. That relaxed the cell's atoms again at its volume, to 0.003 eV/Å, and found its force constants by perturbation theory, at 500 eV and Γ. They were interpolated to 4×4×4 wavevectors, with the long-ranged forces of the Born charges. A mode's diffusivity sums its couplings to the others by the heat flux, and we gave that sum's delta function a Gaussian's standard deviation of 1.6 meV, which is four spacings of the lower half of the modes. The modes have Bose–Einstein statistics, and the structure is frozen at every temperature. Anharmonicity, the long free paths of sound waves, any electrons' heat and a film's interfaces are left out.", "known_error": "It usually reads low, and it failed its check on films. For about 55 bulk oxide glasses at room temperature, it gave a median 0.8 of the measured value, and 0.65 to 1.1 for eight in ten. About a quarter of those were measured as diffusivities, which we multiplied by our own heat capacities. For 19 oxide and nitride films the median was 0.8 too, but that range was 0.5 to 1.6, and it predicted the changes between one laboratory's films no better than assuming none. In–Zn and In–Ga–Zn oxides read 0.45 to 0.75, and no oxide of Hf or Zr could be checked. Other temperatures are nearly unchecked, and the cold values can be much lower still, as Si₃N₄'s was at 100 K.", "cautions": ["Some of these results are doubtful; see the notes after them."], "at_300_k_w_per_m_k": 1.25, "along_x_y_and_z_at_300_k_w_per_m_k": [1.27, 1.29, 1.21], "by_temperature_w_per_m_k": {"100 K": 0.5, "150 K": 0.776, "200 K": 0.984, "250 K": 1.14, "300 K": 1.25, "400 K": 1.41, "500 K": 1.5, "600 K": 1.56}, "notes_on_the_results": {"cautions": ["In this cell, halving or doubling the Gaussian changes the value at 100 K by 11%."]}}, "dielectric_response": {"method": "Perturbation theory in r²SCAN+rVV10 by our DFT code, on a shifted 2×2×2 mesh, with the ions' part from the harmonic modes at Γ. One soft mode can dominate that part in a cell.", "known_error": "These weren't themselves checked against measurements. In 356 oxide cells both constants were a median 2% above those of a method in VASP, whose static constant erred by about 25% against measured oxides. That one was 1.6 to 1.8 times too high for five of nine films with much La or Zr, and only 0.4 to 0.6 of the four highest measured constants, those of Nb₂O₅, SrTa₂O₆, LaLuO₃ and a bismuth borate.", "electronic_dielectric_constant": 3.04, "static_dielectric_constant": 6.99, "mean_born_charges_e": {"Al": 2.75, "N": -2.19, "O": -1.86, "Si": 3.15}}, "run_times": ["r²SCAN+rVV10 relaxation, perturbation theory with a field and Allen–Feldman sums in our DFT code (100 atoms): 316 s on 16 vCPUs (AMD EPYC)."]}